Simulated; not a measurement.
{"formula": "EuPt4In", "space_group": "F-43m", "property": "surface energy and work function", "of": {"face": "(1 1 0)", "terminations": ["EuPt2In, with 2 Pt at 1.35 Å beneath it as cut", "2 Pt, with EuPt2In at 1.35 Å beneath it as cut"]}, "method": {"name": "r²SCAN on a slab", "program": "dft", "known_error": "In our r²SCAN tests on four faces of Fe and Ni, work functions were 0.25 to 1.0 eV too low, and Fe's mean surface energy matched measurement; other magnets' are untested."}, "notes": ["The slab was started in the crystal's magnetic order, and no other was tried at the face.", "The surface stress is rough: in our test on one face of a metal, it went from 0.8 to 1.9 N/m with the mesh and the thickness.", "The moments are sizes, for each element's outermost atoms, however deep those lie. Each is within a sphere whose radius is about 0.4 of its atom's shortest bond, so a change in that bond at the face changes the value by that alone.", "The cut breaks 17.0 Eu–Pt (3.17 Å), 17.0 Pt–In (3.17 Å), 14.5 Pt–Pt (2.69 to 2.71 Å) and 4.8 Eu–In (3.31 Å) bonds per nm², for the two new faces together.", "The slab's two sides differ, so its energy and stress are their means, and any pair of numbers is in the order of the terminations.", "The slab is bare and stoichiometric. A learned potential (PET-OMat) chose its cut and starting positions, from which r²SCAN relaxed it, with its middle held. A reconstruction may have been missed, and no other thickness was tried.", "The values leave out spin–orbit coupling.", "The remaining notes are on the crystal's structure and ground state.", "r²SCAN puts Eu's filled 4f levels too high, which narrows the gap of a compound of divalent Eu or closes it, and its volume can be 5% too small. It also binds trivalent Eu too weakly, by about 0.6 eV for each Eu atom beyond its usual error, in our test against measurement.", "r²SCAN can choose the wrong magnetic order in a metal."], "caution": "Some of these results are doubtful; see the notes after them.", "structure": {"cell": {"a": 7.64}, "sites": [["Eu", "4a", 0, 0, 0], ["Pt", "16e", 0.6244, 0.6244, 0.6244], ["In", "4c", 0.25, 0.25, 0.25]], "relaxed_in": "r²SCAN", "starting_structure": "a calculated one from the Materials Project", "slab": {"atoms": 24, "thickness_A": 10.8, "surface_cell": {"a": 5.4, "b": 7.64, "gamma": 90.0}}}, "values": {"mean_surface_energy_J_per_m2": 1.4, "work_function_eV": [3.68, 4.35], "mean_tensile_surface_stress_averaged_over_directions_N_per_m": 2.0, "outer_atoms_move_out_from_slab_middle_A": [{"Pt": -0.22, "Eu": -0.03, "In": 0.17}, {"Pt": -0.14}], "moment_within_spheres_of_topmost_atoms_μB": [{"Eu": 6.75}, {"Eu": 6.62}], "their_moment_within_spheres_in_the_crystal_μB": [{"Eu": 6.67}, {"Eu": 6.67}]}, "ground_state": {"method": "r²SCAN", "program": "dft", "energy_above_hull_meV_per_atom": 13, "magnetic_order": "ferromagnetic"}, "notes_on_the_results": {"notes": ["Relaxing moves In atoms by up to 1.2 Å, so the values are of a face that has rearranged, and may no longer end as it was cut.", "Another cut of this face gives 1.29 J/m².", "The remaining notes are on the crystal's structure and ground state.", "Spin–orbit coupling takes the ground state's density of states at the Fermi level from 0.58 to 0.85 per eV per atom. So large a change may come from a sharp peak, and is then unreliable."]}, "run_times": {"this_property": ["The learned potential PET-OMat, first guess at the structure, which DFT may not use (6 atoms): 7 s on 4 vCPUs (AMD EPYC).", "The learned potential PET-OMat, screening and relaxations of candidate slabs, 3 runs (at most 96 atoms): from 45 s (1 face) to 2.2 min (7 faces) on 16 vCPUs (AMD EPYC), summing to 3.8 min.", "r²SCAN relaxation in a fixed cell, 7 runs (spin-polarised, cell with vacuum): from 40 s (18 atoms, 49 k-points, 4 steps) to 3.4 min (36 atoms, 25 k-points, 6 steps) on 16 vCPUs (Intel Xeon), summing to 16 min.", "r²SCAN single point, 9 runs (spin-polarised): from 50 s (18 atoms, 100 k-points, cell with vacuum) to 6.0 min (12 atoms, 900 k-points) on 16 vCPUs (Intel Xeon), summing to 30 min.", "r²SCAN single point, 3 runs (6 atoms, spin-polarised): from 2.3 min (1,500 k-points) to 3.1 min (1,920 k-points) on 4 vCPUs (Intel Xeon), summing to 7.9 min.", "Together these used 14 vCPU-hours.", "These runs were for 7 cuts of its faces together."]}}